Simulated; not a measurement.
{"formula": "Cs2Cu2ZrS4", "space_group": "C222", "property": "orbital make-up of the electronic states", "method": {"name": "r²SCAN+rVV10, with Löwdin's projections of the states", "program": "our DFT code", "known_error": "In our tests on 61 crystals, our DFT code and VASP agreed within 0.05 eV on a centre and 1 point on a share nine times in ten, but another choice of orbitals often changes a share by 10 to 60% of itself, and typically moves a centre by 0.1 eV, or by 0.3 for an early metal's d and 0.7 for a metal's p."}, "notes": ["Our DFT code projects the states on free atoms' orbitals, made orthogonal by Löwdin's method, and our own script averages over energy, so counts and shares are approximate.", "A shell's centre is the mean energy of the middle 80% of its filled states, over all its element's atoms, and its marks are the means around their 10% and 90% points. Its count includes its share of the bonds, so a formally empty shell has one too.", "Energies are from the valence-band top, and states are counted down to −12 eV, or −17 for Cs 5p, Zr 4d and S 3p. A shell may have gaps between its marks, so its centre is a mean and needn't be a level. Weight in a distant band can pull a mark far out, and the centre too.", "The shares of the highest filled and the lowest empty state are means over any states that are degenerate with them. Those within 0.3 eV can differ, since a flatter band nearby can outweigh that state.", "The empty d shell of Cs isn't projected on, so the other atoms' shares take in part of that weight.", "These states are calculated without spin–orbit coupling, which would split Cs 5p.", "The remaining notes are on the crystal's structure and ground state.", "r²SCAN+rVV10 puts Cu's and Ag's filled d levels too high, so such a compound's gap is typically 0.6 to 1.1 eV too narrow, and can close."], "caution": "Some of these results are doubtful; see the notes after them.", "structure": {"cell": {"a": 5.738, "b": 13.876, "c": 5.742}, "sites": [["Cs", "4k", 0.25, 0.25, 0.2625], ["Cu", "2a", 0, 0, 0], ["Cu", "2c", 0.5, 0, 0.5], ["Zr", "2b", 0, 0.5, 0], ["S", "8l", 0.2512, 0.4078, 0.7501]], "relaxed_in": "r²SCAN+rVV10", "starting_structure": "a calculated one, made by putting other elements into a structure from the Materials Project or the Crystallography Open Database and relaxing it with the learned potential PET-OMat"}, "values": {"filled_shells": {"Cs 5p": {"electrons_per_atom": 6.0, "centre_eV": -8.49, "lower_mark_eV": -8.9, "upper_mark_eV": -8.0}, "Cu 3d": {"electrons_per_atom": 9.7, "centre_eV": -1.53, "lower_mark_eV": -3.2, "upper_mark_eV": -0.4}, "Zr 4d": {"electrons_per_atom": 3.0, "centre_eV": null, "lower_mark_eV": null, "upper_mark_eV": -0.7}, "S 3p": {"electrons_per_atom": 4.9, "centre_eV": -2.64, "lower_mark_eV": -4.2, "upper_mark_eV": -0.5}}, "shares_within_0.3_eV_of_the_valence_band_top_percent": {"Cu 3d": 49, "S 3p": 44, "Zr 4d": 3, "the rest": 4}, "shares_within_0.3_eV_of_the_conduction_band_bottom_percent": {"Zr 4d": 40, "S 3p": 11, "Cu 3d": 2, "the rest": 48}, "shares_of_the_highest_filled_state_percent": {"Cu 3d": 47, "S 3p": 46, "Zr 4d": 4, "the rest": 2}, "shares_of_the_lowest_empty_state_percent": {"Zr 4d": 37, "S 3p": 10, "Cu 3d": 1, "the rest": 53}}, "ground_state": {"method": "r²SCAN+rVV10", "program": "our DFT code", "energy_above_hull_meV_per_atom": 44, "magnetic_order": "none"}, "notes_on_the_results": {"notes": ["Part of Zr 4d lies far down, among the s bands, which pull its lower mark down to −9.3 eV, and can pull its centre too, which comes out at −2.96 eV, so neither is given as a value.", "The highest energy at which Cs 5p holds most of the states is −7.99 eV, and the next band begins 2.85 eV above that.", "The rest of the states lies in shells that aren't named, such as most elements' outer s, or in no orbital, as between the atoms. At the conduction-band bottom it is so large that the named shells are a poor description. Most metals' empty p shells aren't projected on, so their neighbours' counts and shares take in part of that weight."]}, "run_times": {"this_property": ["Our DFT code, r²SCAN+rVV10 single point with density of states (9 atoms, 5×5×5 k-mesh, 1,210-point k-mesh for the density of states): 41 s on 16 vCPUs (Intel Xeon)."]}}